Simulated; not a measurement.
{"formula": "Rb4EuBr6", "space_group": "R-3c", "property": "Mössbauer parameters", "of": {"nucleus": "151Eu"}, "method": {"name": "r²SCAN+rVV10", "program": "dft", "known_error": "In our tests its isomer shifts missed 26 measured ones by 1.3 mm/s on average, of a range of 14."}, "notes": ["The parameters are for atoms at rest. Velocities are for the γ ray of 21.54 keV. The coupling is eQVzz, for the ground level's tabulated quadrupole moment Q of +903 mb (Stone, IAEA, INDC(NDS)-0833, 2021).", "The isomer shift is against EuF₃, from the density at the nucleus by a straight line that is fitted to the measured shifts of 26 sites. It spreads the shifts of Eu(II) about half as widely again as they are measured. For Eu(III) it has held only in oxides and a fluoride. Beside Cl and Br, r²SCAN left that ion partly divalent, and its shift 4 mm/s too low. We haven't compared this nucleus's calculated couplings with measured ones.", "Spin–orbit coupling is left out, which can move the gradients at and beside Eu. In our tests it moved some heavy elements' by next to nothing, and Bi's in Bi₂Se₃ by over half.", "The gradients are those of the magnetic state, whose order, uneven filling of the orbitals or slight distortion can give a site a gradient or an asymmetry that the structure's symmetry forbids.", "The remaining notes are on the crystal's structure and ground state.", "r²SCAN can make the volume of a compound of divalent Eu 5% too small.", "r²SCAN puts europium's filled 4f states too high, so the real gap may be much wider than r²SCAN's.", "r²SCAN+rVV10 can choose the wrong magnetic order, or give one to a crystal that really has none."], "caution": "The crystal's structure or ground state is in some doubt; see the notes after the results.", "structure": {"cell": {"a": 13.194, "c": 16.422}, "sites": [["Rb", "6a", 0, 0, 0.25], ["Rb", "18e", 0.3781, 0, 0.25], ["Eu", "6b", 0, 0, 0], ["Br", "36f", 0.0319, 0.198, 0.3942]], "relaxed_in": "r²SCAN+rVV10", "starting_structure": "a guess, made by putting other elements into another crystal's structure, and relaxing or resizing it with learned potentials"}, "values": {"sites": {"Eu": {"isomer_shift_mm_per_s": -13.2, "quadrupole_coupling_mm_per_s": -0.33, "Vzz_1e21_V_per_m2": -0.26, "asymmetry": 0, "Vzz_axis": "along c"}}}, "ground_state": {"method": "r²SCAN+rVV10", "program": "dft", "energy_above_hull_meV_per_atom": 9, "magnetic_order": "ferromagnetic", "kind_of_order_is_decided_in_this_method": false}, "notes_on_the_results": {"notes": ["No hyperfine field is given, since in our tests at Eu and Gd its contact part was 3 to 8 times the whole measured field.", "The remaining notes are on the crystal's structure and ground state.", "The magnetic order is undecided, since the lowest states are too close to rank with confidence. The spins lie 8.1 Å or more apart and hardly couple, so they would be paramagnetic at all but the lowest temperatures."]}, "run_times": {"this_property": ["r²SCAN+rVV10 single point with electric field gradients (22 atoms, 4×4×4 k-mesh, spin-polarised): 69 s on 16 vCPUs (Intel Xeon)."]}}